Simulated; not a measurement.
{"formula": "Cs2NaNbF6", "space_group": "Fm-3m", "property": "effective masses", "method": {"name": "r²SCAN without spin–orbit coupling or phonons, as the bare bands' conductivity masses, averaged over each edge's carriers at 300 K", "program": "The DFT code and BoltzTraP2 26.3.1"}, "notes": ["The distance to the next band is the least at one k-point, among the states within 0.1 eV of the edge.", "The masses are averaged over magnetic domains.", "The moments are held in their order, which a real crystal may have lost at 300 K. Another order, even of nearly the same energy, can halve or double a heavy mass.", "Values are capped at 50 mₑ. A heavier mass is only rough, and the interpolation's noise can make it far too light.", "The remaining notes are on the crystal's structure and ground state.", "r²SCAN can choose the wrong magnetic order, or give one to a crystal that really has none."], "caution": "Some of these results are doubtful; see the notes after them.", "values": {"electron_mass_mₑ": 16, "electron_density_of_states_mass_mₑ": 11, "effective_density_of_conduction_states_at_300_K_per_cm3": 9e+20, "distance_to_the_next_conduction_band_of_its_spin_eV": 0.93, "hole_mass_mₑ": "over 50", "hole_density_of_states_mass_mₑ": 47, "effective_density_of_valence_states_at_300_K_per_cm3": 8.1e+21, "distance_to_the_next_valence_band_of_its_spin_eV": 0.0}, "structure": {"cell": {"a": 8.883}, "sites": [["Cs", "8c", 0.25, 0.25, 0.25], ["Na", "4a", 0, 0, 0], ["Nb", "4b", 0.5, 0.5, 0.5], ["F", "24e", 0.2637, 0, 0]], "relaxed_in": "r²SCAN", "starting_structure": "a calculated one from the Alexandria database"}, "ground_state": {"method": "r²SCAN", "program": "dft", "energy_above_hull_meV_per_atom": 17, "magnetic_order": "antiferromagnetic", "kind_of_order_is_decided_in_this_method": false}, "notes_on_the_results": {"notes": ["Holes: 750 mₑ in all directions. Their density-of-states mass, with all bands and valleys, is 46.9 mₑ. Two bands of one spin meet at the edge, to within 5 meV.", "The gap of these bands, 0.82 eV, is well under HSE06's, 2.29, so their edges may be other states than the real ones, or have other shapes.", "The magnetic cell is twice as large as the crystal's primitive cell. That folds the bands, so the next band can be the same one, brought from another wavevector.", "The remaining notes are on the crystal's structure and ground state.", "The magnetic order is undecided, since the lowest states are too close to rank with confidence.", "In its magnetic order, a distortion strains the crystal by up to 1.4% and shifts atoms by up to 0.03 Å, which is averaged out in the structure that is given.", "Without a U, the gap in r²SCAN of a compound with moments on an open d shell can be several times too narrow."], "on_the_method": {"known_error": "We have no test on magnets or on bands as narrow as its electrons' and holes', whose masses depend strongly on the functional, and whose real carriers often hop as small polarons."}}, "run_times": {"this_property": ["r²SCAN single point with band energies, 4 runs (20 atoms, 100 k-points, spin-polarised): from 8 s (bands at 24 k-points) to 30 s (bands at 320 k-points) on 16 vCPUs (AMD EPYC), summing to 75 s.", "BoltzTraP2, band interpolation and Boltzmann transport (20 atoms, 6 bands, 55 irreducible k-points): 3 s on 4 vCPUs (Intel Xeon).", "Together these used 20 vCPU-minutes."]}}